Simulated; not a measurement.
{"formula": "La2RhBi4", "space_group": "P-4m2", "property": "electric field gradients and quadrupole couplings", "method": {"name": "r²SCAN+rVV10", "program": "dft", "known_error": "In our tests on 74 crystals, 83 quadrupole couplings of various elements lay typically 10% from the measured ones, and within 25% four times in five, though small ones can be far off."}, "notes": ["The gradients are for atoms at rest. Vzz is the tensor's principal value of largest size. A coupling is the size of eQVzz/h, for the isotope's tabulated quadrupole moment Q (Stone, IAEA, INDC(NDS)-0833, 2021, and for Bi arXiv:2503.19488). A site's number counts its element's sites in the structure's order. The gradients are calculated with harder PAW data than usual, which can change the gradients at elements other than Bi by about a tenth.", "Spin–orbit coupling is left out, which can move the gradients at and beside Bi. In our tests it moved some heavy elements' by next to nothing, and Bi's in Bi₂Se₃ by over half."], "caution": "Some of these results are doubtful; see the notes after them.", "structure": {"cell": {"a": 4.63, "c": 9.824}, "sites": [["La", "2g", 0, 0.5, 0.2291], ["Rh", "1a", 0, 0, 0], ["Bi", "1c", 0.5, 0.5, 0.5], ["Bi", "1d", 0, 0, 0.5], ["Bi", "2g", 0, 0.5, 0.8638]], "relaxed_in": "r²SCAN+rVV10", "starting_structure": "a calculated one, made by putting other elements into a structure from the Materials Project or the Crystallography Open Database and relaxing it with the learned potential PET-OMat"}, "values": {"sites": {"La": {"Vzz_1e21_V_per_m2": 3.18, "asymmetry": 0.63, "isotope": "139La", "quadrupole_coupling_size_MHz": 15.8, "highest_NQR_line_MHz": 3.25}, "Rh": {"Vzz_1e21_V_per_m2": 4.2, "asymmetry": 0.0}, "Bi1": {"Vzz_1e21_V_per_m2": -79.5, "asymmetry": 0.0, "Vzz_axis": "along c", "isotope": "209Bi", "quadrupole_coupling_size_MHz": 811, "highest_NQR_line_MHz": 135}, "Bi2": {"Vzz_1e21_V_per_m2": -85.4, "asymmetry": 0.0, "Vzz_axis": "along c", "isotope": "209Bi", "quadrupole_coupling_size_MHz": 872, "highest_NQR_line_MHz": 145}, "Bi3": {"Vzz_1e21_V_per_m2": 25.8, "asymmetry": 0.14, "Vzz_axis": "along c", "isotope": "209Bi", "quadrupole_coupling_size_MHz": 264, "highest_NQR_line_MHz": 43.9}}}, "ground_state": {"method": "r²SCAN+rVV10", "program": "dft", "energy_above_hull_meV_per_atom": 80, "magnetic_order": "none"}, "notes_on_the_results": {"notes": ["By Löwdin's projections, Bi1's p orbital along the axis of Vzz holds 1.35 electrons, and the two across it 1.00 each on average; Bi2's p orbital along the axis of Vzz holds 1.34 electrons, and the two across it 0.98 each on average; Bi3's p orbital along the axis of Vzz holds 1.10 electrons, and the two across it 1.19 each on average. These counts move charge from anions to cations, so they compare only between sites with like neighbours, and to about 0.03 electron. In our tests such counts followed large changes of a gradient, but not always those of about 10%.", "At La and Rh, a coarser mesh of k-points may change the gradient by up to a quarter, or by 0.04 × 10²¹ V/m² where it is small."]}, "run_times": {"this_property": ["r²SCAN+rVV10 single point with electric field gradients, 2 runs (7 atoms, 800 eV cutoff): 47 s (968 k-points) and 65 s (1,960 k-points) on 16 vCPUs (AMD EPYC).", "r²SCAN+rVV10 single point (7 atoms, 432 k-points): 37 s on 4 vCPUs (AMD EPYC).", "Together these used 32 vCPU-minutes."]}}